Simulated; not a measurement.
{"formula": "Tl3LaNp2Te6", "space_group": "C2/m", "property": "electric field gradients and quadrupole couplings", "method": {"name": "r²SCAN+rVV10", "program": "dft", "known_error": "In our tests on 74 crystals, none a known magnet or with a U, 83 quadrupole couplings lay typically 10% from the measured ones, but small ones can be far off, and in four salts with nearly degenerate d orbitals Fe's Mössbauer splittings were mostly 1.6 to 3 times too large."}, "notes": ["The gradients are for atoms at rest. Vzz is the tensor's principal value of largest size. A coupling is the size of eQVzz/h, for the isotope's tabulated quadrupole moment Q (Stone, IAEA, INDC(NDS)-0833, 2021). A site's number counts its element's sites in the structure's order.", "Spin–orbit coupling is left out, which can move the gradients at and beside Tl, Np and Te. In our tests it moved some heavy elements' by next to nothing, and Bi's in Bi₂Se₃ by over half.", "We haven't compared a gradient at Tl1 and Tl2 with measurement, so the known error doesn't cover it.", "The gradients are those of the magnetic state, whose order, uneven filling of the orbitals or slight distortion can give a site a gradient or an asymmetry that the structure's symmetry forbids. Where it makes a site's atoms differ, the largest is given. An NQR line leaves out the hyperfine field of that order, which would split it.", "The remaining notes are on the crystal's structure and ground state.", "A partly filled 5f shell has several states in r²SCAN, and a calculation can end in one that is up to 0.1 eV per atom above the lowest, with another gap and another ranking of the magnetic orders.", "The ground state's moments on neptunium are the spins alone, without the orbital moments that spin–orbit coupling brings. The real moments on neptunium, and their order, may be quite different, or they may vanish.", "The ground state leaves out spin–orbit coupling, which may narrow its gap.", "With moments on an open 5f shell, the gap in r²SCAN+rVV10 was typically one to two thirds of HSE06's in our tests, both without spin–orbit coupling, which may narrow them.", "r²SCAN+rVV10 can choose the wrong magnetic order, or give one to a crystal that really has none."], "structure": {"cell": {"a": 7.909, "b": 13.697, "c": 8.451, "beta": 108.18}, "sites": [["Tl", "2a", 0, 0, 0], ["Tl", "4g", 0, 0.3346, 0], ["La", "2d", 0, 0.5, 0.5], ["Np", "4h", 0, 0.1669, 0.5], ["Te", "4i", 0.2348, 0, 0.7208], ["Te", "8j", 0.2436, 0.3307, 0.7225]], "relaxed_in": "r²SCAN+rVV10", "starting_structure": "a calculated one from the Alexandria database"}, "values": {"sites": {"Tl1": {"Vzz_1e21_V_per_m2": -2.86, "asymmetry": 0.58}, "Tl2": {"Vzz_1e21_V_per_m2": -2.23, "asymmetry": 0.62}, "La": {"Vzz_1e21_V_per_m2": 1.67, "asymmetry": 0.23, "Vzz_axis": "at 60° to its shortest bond (to Te)", "isotope": "139La", "quadrupole_coupling_size_MHz": 8.32, "highest_NQR_line_MHz": 1.77}, "Np": {"Vzz_1e21_V_per_m2": null}, "Te1": {"Vzz_1e21_V_per_m2": 4.57, "asymmetry": 0.18}, "Te2": {"Vzz_1e21_V_per_m2": 4.68, "asymmetry": 0.14}}}, "ground_state": {"method": "r²SCAN+rVV10", "program": "dft", "energy_above_hull_meV_per_atom": 0, "magnetic_order": "antiferromagnetic"}, "notes_on_the_results": {"notes": ["In 10²¹ V/m², Vzz comes out as +4.13 (asymmetry 0.10) at Np. That isn't given as a value, since the f shell may be partly filled, and this calculation can't be relied on for which of its orbitals are filled."]}, "run_times": {"this_property": ["r²SCAN+rVV10 single point with electric field gradients (24 atoms, 50 k-points, spin-polarised): 2.6 min on 16 vCPUs (Intel Xeon)."]}}